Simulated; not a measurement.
{"material": "amorphous SiO₂/largely crystalline HfO₂ with an oxide layer of 50% Mg and 50% Y", "family": "dipole layers between amorphous silica and largely crystalline hafnia", "design": {"dopant": "Mg", "codopant": "Y", "share": 50}, "added_cations_1e14_per_cm2": {"Mg": 3.63, "Y": 3.63}, "method": "Learned potentials made this structure. NEP89 quenched the two films, and PET-MAD relaxed them, and then, with every mass set to 25 u, melted the middle of the stack at 5000 K, held it at 3200 K for 4.5 ps, cooled it to 1400 K in 9 ps and then to 100 K, and relaxed it. r²SCAN at 500 eV (PAW, Γ point, dipole correction) then relaxed it for up to 12 steps, towards 0.12 eV/Å. Atoms tagged 0 stayed where the potentials put them, and those tagged 2 moved as one body. The undoped stacks' and crystalline oxides' values were calculated beforehand in the DFT code, with the same PAW files. A threshold shift is the vacuum step of a blank, which is the same stack with a layer of HfO₂, less this stack's.", "check_against_measurements": "This method missed its check: for six elements, differences between mean shifts were 0.32 V off, where 0.25 was allowed and predicting no change gives 0.44. That supports a large change's direction, and not its size. The other quantities are unchecked. Measured with Y alone, in other stacks: −0.14 V for 0.1 nm of its oxide, and −0.22 V for 0.7 nm (Zheng et al., IEEE Transactions on Electron Devices, 2022).", "limits": "There is no silicon channel, gate metal or fixed charge, and the layer was put at the interface by hand. The potentials have no explicit long-range electrostatics. PET-MAD's energies favour large dipoles more than r²SCAN's do, so it probably exaggerates differences between layers. The slab's free faces can set its gap. The melt's height is fixed by an assumed volume for each oxide, which the added thickness mostly repeats.", "note": "This is one small glass. Its step scatters from glass to glass by 0.6 to 1.2 V, depending on the layer, so only the mean of many is a prediction. A state's shares are as the DFT code divides it among the atoms, and another division would give other shares.", "zero_of_the_shifts": "The blank only adds HfO₂ to HfO₂, which should shift nothing, yet its vacuum step lies 0.26 ± 0.05 V from that of the stack with no layer, for an unknown cause. So the zero of these shifts is unsure by about that much, and those from the blank were mostly more negative than the measured ones.", "threshold_shift_of_all_cells_V": {"mean": -0.422, "standard_error": 0.072, "cells": 128, "mean_from_the_stack_with_no_layer": -0.158}, "r2SCAN": {"vacuum_step_hafnia_less_silica_eV": -0.758, "slab_gap_eV": 4.254, "highest_filled_state_shares": {"O": 0.95, "Si": 0.01, "Hf": 0.03, "Mg": 0.0, "Y": 0.02}, "lowest_empty_state_shares": {"O": 0.47, "Si": 0.0, "Hf": 0.53, "Mg": 0.0, "Y": 0.0}, "threshold_shift_V": -0.791, "largest_force_left_eV_per_angstrom": 0.088, "dopants": {"Mg": {"effective_coordination_number": 4.52, "oxygen_bond_angstrom": 2.026, "share_of_its_oxygens_on_Si": 0.72, "share_of_its_oxygens_on_Hf": 0.5}, "Y": {"effective_coordination_number": 4.37, "oxygen_bond_angstrom": 2.201, "share_of_its_oxygens_on_Si": 0.56, "share_of_its_oxygens_on_Hf": 0.5}}, "Si_O_Si_bridges": 39, "oxygens_on_one_Si": 18, "O_O_bonds": 0}, "structure_from_the_learned_potentials": {"cell_angstrom": [10.5, 10.5, 29.0], "elements": "O O Si O O O O O O O Si O O O Si Si O O Si Si O O Si Si O O Si O Si Si O Si Si Si Si Si O Si Si O Si O Si O O O O O Si O O O O O O Si O O O O O O O Si O O Si O O O O O Hf O O Hf O O O O O Hf Hf Hf O Hf O O O O Hf O O O Hf O O Hf Hf O O O O O O O Hf O O O Hf Hf Hf O O O O O O O O Hf O O O Hf Hf Hf O Hf O Hf O O Hf O O O O Hf Hf Hf O O Mg O O Y Mg Y O O O Mg O O O Y O Y O Mg", "tags": "010111010010110100001001011111000111000000000101000011110111110111111000211212212211112222212211112211211212211121122121221121121222211211221221111111111111111111", "positions_angstrom": [[8.918, 8.432, 8.505], [4.458, 4.243, 16.412], [9.775, 1.052, 7.271], [7.882, 10.194, 10.159], [10.278, 9.26, 10.567], [5.627, 0.445, 11.22], [4.837, 8.443, 8.103], [4.387, 5.211, 12.18], [6.283, 1.078, 8.719], [0.777, 1.049, 6.684], [6.484, 6.441, 16.137], [5.702, 6.305, 5.674], [0.659, 0.769, 11.852], [4.816, 6.601, 10.094], [7.134, 6.383, 6.547], [1.048, 4.012, 15.244], [3.78, 4.45, 5.419], [2.109, 9.531, 5.559], [1.842, 8.138, 6.4], [5.511, 2.351, 8.073], [1.343, 4.844, 16.605], [2.535, 3.349, 7.373], [4.111, 5.93, 6.07], [7.739, 3.885, 10.481], [6.579, 3.515, 7.85], [3.174, 1.274, 11.743], [1.686, 1.889, 11.378], [7.375, 3.196, 14.882], [10.479, 9.824, 12.087], [9.28, 9.84, 9.452], [4.159, 5.885, 7.694], [8.142, 3.76, 7.572], [2.794, 3.078, 8.942], [2.094, 1.337, 16.033], [4.657, 5.009, 10.597], [1.189, 7.214, 13.227], [8.94, 2.442, 6.972], [2.239, 0.499, 6.257], [9.228, 8.556, 6.914], [8.087, 7.658, 6.145], [5.133, 6.892, 8.537], [8.111, 5.044, 6.547], [3.501, 2.99, 6.109], [4.367, 2.756, 9.142], [4.866, 2.257, 6.599], [1.28, 3.262, 12.097], [2.849, 6.98, 5.751], [6.152, 4.419, 10.361], [3.508, 9.333, 8.432], [3.264, 0.193, 7.538], [6.653, 6.576, 8.089], [2.259, 8.384, 7.969], [7.85, 5.812, 15.412], [1.156, 8.824, 12.736], [1.766, 1.118, 17.64], [4.09, 10.46, 11.387], [0.204, 7.961, 6.457], [3.156, 4.45, 10.039], [7.524, 2.268, 10.708], [9.982, 4.307, 14.583], [4.023, 9.384, 12.598], [1.809, 10.287, 15.508], [8.663, 4.085, 9.083], [6.832, 0.904, 10.242], [3.552, 9.774, 9.989], [8.539, 4.516, 11.675], [8.46, 4.228, 15.361], [1.755, 2.168, 9.735], [2.243, 4.712, 14.384], [9.102, 10.183, 6.662], [2.8, 1.732, 5.326], [9.939, 0.973, 8.891], [10.359, 7.972, 23.247], [5.159, 5.614, 20.037], [8.689, 0.226, 20.028], [6.858, 2.724, 23.25], [8.9, 4.077, 16.902], [1.611, 4.018, 23.621], [3.358, 1.249, 21.86], [8.273, 5.519, 20.059], [10.357, 9.224, 21.664], [3.358, 2.723, 23.247], [5.359, 9.401, 17.101], [0.215, 7.568, 19.684], [3.337, 3.231, 18.897], [4.923, 4.336, 18.281], [8.609, 1.579, 23.674], [3.358, 6.5, 21.862], [6.86, 6.499, 21.861], [8.607, 9.268, 23.622], [8.609, 5.387, 22.149], [8.501, 8.035, 19.236], [10.359, 6.502, 21.858], [1.607, 1.577, 23.672], [2.095, 9.236, 17.324], [5.236, 8.073, 19.078], [6.729, 7.997, 16.503], [10.3, 1.475, 19.339], [3.359, 7.973, 23.249], [5.108, 1.577, 23.673], [9.496, 0.948, 17.653], [0.146, 8.978, 18.202], [10.358, 1.25, 21.861], [1.683, 5.99, 20.094], [10.462, 6.993, 14.202], [5.109, 6.827, 23.674], [3.102, 6.152, 15.909], [6.858, 9.223, 21.665], [10.358, 3.974, 21.667], [9.046, 8.927, 16.067], [6.867, 6.947, 19.57], [8.736, 9.66, 17.877], [6.86, 7.972, 23.248], [3.797, 8.347, 16.358], [1.537, 0.597, 20.086], [5.104, 4.018, 23.622], [8.605, 4.019, 23.624], [3.424, 5.952, 18.044], [6.859, 1.25, 21.862], [8.527, 2.692, 19.637], [8.611, 6.827, 23.674], [5.108, 0.137, 22.149], [0.456, 3.342, 18.991], [3.798, 10.3, 18.047], [3.358, 3.973, 21.664], [3.244, 1.288, 19.313], [6.947, 1.391, 19.522], [1.607, 0.137, 22.146], [6.081, 2.66, 18.097], [5.108, 5.387, 22.149], [5.108, 9.267, 23.622], [8.607, 0.138, 22.149], [6.858, 3.972, 21.666], [5.146, 6.347, 15.202], [3.552, 7.075, 19.734], [1.606, 9.268, 23.62], [10.273, 6.15, 18.392], [2.146, 8.36, 19.264], [3.358, 9.222, 21.664], [10.358, 2.723, 23.25], [9.265, 4.349, 18.781], [1.608, 5.388, 22.149], [1.607, 6.827, 23.674], [5.081, 0.881, 20.108], [2.54, 4.689, 12.394], [9.209, 9.943, 13.002], [1.581, 7.455, 16.483], [7.686, 9.443, 14.398], [1.834, 4.64, 18.548], [5.615, 2.298, 15.856], [6.04, 0.081, 15.614], [6.486, 5.809, 17.713], [2.708, 7.3, 13.988], [2.671, 9.378, 14.019], [6.74, 7.959, 13.382], [3.593, 1.678, 15.643], [1.06, 2.412, 15.388], [4.911, 7.257, 13.007], [1.166, 6.062, 12.113], [10.01, 6.977, 16.246], [6.83, 10.371, 18.219], [10.246, 4.624, 12.405]]}, "structure_after_r2SCAN": {"cell_angstrom": [10.5, 10.5, 29.0], "elements": "O O Si O O O O O O O Si O O O Si Si O O Si Si O O Si Si O O Si O Si Si O Si Si Si Si Si O Si Si O Si O Si O O O O O Si O O O O O O Si O O O O O O O Si O O Si O O O O O Hf O O Hf O O O O O Hf Hf Hf O Hf O O O O Hf O O O Hf O O Hf Hf O O O O O O O Hf O O O Hf Hf Hf O O O O O O O O Hf O O O Hf Hf Hf O Hf O Hf O O Hf O O O O Hf Hf Hf O O Mg O O Y Mg Y O O O Mg O O O Y O Y O Mg", "tags": "010111010010110100001001011111000111000000000101000011110111110111111000211212212211112222212211112211211212211121122121221121121222211211221221111111111111111111", "positions_angstrom": [[8.918, 8.432, 8.505], [4.187, 4.196, 16.056], [9.775, 1.052, 7.271], [7.868, 10.216, 10.159], [10.277, 9.265, 10.523], [5.596, 0.511, 11.225], [4.837, 8.443, 8.103], [4.346, 5.132, 12.132], [6.283, 1.078, 8.719], [0.777, 1.049, 6.684], [6.312, 6.449, 15.899], [5.702, 6.305, 5.674], [0.602, 0.81, 11.798], [4.802, 6.597, 10.098], [7.134, 6.383, 6.547], [0.812, 3.957, 14.959], [3.78, 4.45, 5.419], [2.109, 9.531, 5.559], [1.842, 8.138, 6.4], [5.511, 2.351, 8.073], [1.119, 4.776, 16.319], [2.535, 3.349, 7.373], [4.111, 5.93, 6.07], [7.719, 3.914, 10.466], [6.579, 3.515, 7.85], [3.122, 1.334, 11.7], [1.615, 1.931, 11.323], [7.09, 3.229, 14.491], [10.465, 9.857, 12.032], [9.263, 9.854, 9.439], [4.159, 5.885, 7.694], [8.142, 3.76, 7.572], [2.794, 3.078, 8.942], [1.813, 1.271, 15.732], [4.649, 4.978, 10.56], [1.187, 7.228, 12.885], [8.94, 2.442, 6.972], [2.239, 0.499, 6.257], [9.228, 8.556, 6.914], [8.087, 7.658, 6.145], [5.133, 6.892, 8.537], [8.111, 5.044, 6.547], [3.501, 2.99, 6.109], [4.367, 2.756, 9.142], [4.866, 2.257, 6.599], [1.149, 3.324, 11.946], [2.849, 6.98, 5.751], [6.13, 4.415, 10.285], [3.508, 9.333, 8.432], [3.264, 0.193, 7.538], [6.653, 6.576, 8.089], [2.259, 8.384, 7.969], [7.67, 5.803, 15.176], [1.145, 8.867, 12.649], [1.525, 1.102, 17.35], [4.045, 10.516, 11.376], [0.204, 7.961, 6.457], [3.129, 4.451, 9.992], [7.516, 2.296, 10.716], [9.752, 4.313, 14.373], [3.99, 9.423, 12.564], [1.461, 10.237, 15.254], [8.663, 4.085, 9.083], [6.82, 0.932, 10.247], [3.55, 9.792, 9.979], [8.45, 4.642, 11.642], [8.198, 4.186, 15.063], [1.739, 2.15, 9.674], [1.99, 4.693, 14.096], [9.102, 10.183, 6.662], [2.8, 1.732, 5.326], [9.939, 0.973, 8.891], [10.095, 7.858, 22.903], [4.904, 5.511, 19.704], [8.43, 0.158, 19.692], [6.595, 2.61, 22.905], [8.569, 3.891, 16.595], [1.348, 3.903, 23.277], [3.095, 1.135, 21.515], [8.041, 5.445, 19.723], [10.093, 9.109, 21.319], [3.095, 2.609, 22.903], [5.1, 9.408, 16.798], [-0.072, 7.459, 19.34], [3.116, 3.182, 18.568], [4.69, 4.27, 17.932], [8.345, 1.464, 23.329], [3.095, 6.386, 21.517], [6.596, 6.385, 21.517], [8.344, 9.153, 23.277], [8.345, 5.273, 21.804], [8.245, 7.964, 18.964], [10.096, 6.387, 21.513], [1.344, 1.462, 23.327], [1.808, 9.209, 17.06], [4.966, 7.982, 18.767], [6.517, 8.007, 16.302], [10.037, 1.382, 18.976], [3.095, 7.859, 22.904], [4.845, 1.463, 23.329], [9.224, 0.829, 17.299], [-0.111, 8.975, 17.965], [10.094, 1.136, 21.516], [1.403, 5.867, 19.741], [10.385, 6.784, 13.704], [4.846, 6.713, 23.329], [2.913, 6.038, 15.576], [6.594, 9.108, 21.32], [10.094, 3.86, 21.323], [8.871, 8.776, 15.75], [6.613, 6.886, 19.294], [8.47, 9.533, 17.549], [6.596, 7.858, 22.904], [3.554, 8.523, 15.865], [1.281, 0.506, 19.75], [4.841, 3.904, 23.278], [8.342, 3.905, 23.279], [3.202, 5.904, 17.699], [6.595, 1.136, 21.517], [8.281, 2.625, 19.277], [8.347, 6.712, 23.329], [4.845, 0.022, 21.804], [0.206, 3.26, 18.641], [3.515, 10.206, 17.81], [3.095, 3.859, 21.319], [2.99, 1.246, 19.03], [6.697, 1.336, 19.187], [1.344, 0.023, 21.802], [5.815, 2.59, 17.726], [4.845, 5.273, 21.805], [4.844, 9.153, 23.277], [8.344, 0.024, 21.804], [6.595, 3.858, 21.321], [4.972, 6.355, 14.98], [3.294, 6.984, 19.412], [1.343, 9.153, 23.275], [9.953, 6.119, 17.973], [1.876, 8.226, 18.93], [3.095, 9.107, 21.32], [10.095, 2.609, 22.905], [9.026, 4.276, 18.43], [1.344, 5.273, 21.805], [1.344, 6.713, 23.329], [4.832, 0.841, 19.784], [2.447, 4.716, 12.114], [9.164, 9.954, 12.9], [1.402, 7.415, 16.156], [7.53, 9.508, 14.152], [1.619, 4.527, 18.228], [5.343, 2.279, 15.448], [5.85, 0.088, 15.349], [6.264, 5.752, 17.426], [2.647, 7.201, 13.71], [2.72, 9.27, 14.082], [6.676, 7.932, 13.202], [3.327, 1.544, 15.321], [0.811, 2.364, 15.074], [4.857, 7.255, 12.773], [1.234, 6.182, 11.677], [9.861, 6.857, 15.789], [6.587, 10.309, 17.929], [10.16, 4.974, 12.314]]}, "run_times": ["melt and quench of 2 cells with the learned potential PET-MAD, 64 runs (162 atoms): 3,751 to 5,517 s each on 4 vCPUs (AMD EPYC).", "r²SCAN relaxation, 128 runs (162 atoms): 134 to 1,151 s each on 16 vCPUs (AMD EPYC, Intel Xeon).", "HSE06 single point, 4 runs (162 atoms): 426 to 586 s each on 16 vCPUs (AMD EPYC)."]}